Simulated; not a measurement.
{"formula": "Y3Ag4Ge4", "space_group": "Immm", "property": "electron–phonon coupling and superconductivity", "method": {"name": "Harmonic phonons and their coupling to the electrons by linear response in r²SCAN, without spin–orbit coupling, and then the isotropic Eliashberg equations, with an assumed μ* of 0.13, the conventional value (arXiv:cond-mat/9604124), which we take at the phonons' root mean square energy", "program": "dft", "known_error": "In our tests on 39 superconductors it gave 0.3 to 5.5 times the measured transition temperature, and typically 1.3 times, on 20 its λ was typically 1.5 times the value inferred from experiment, and a few metals that hardly superconduct, or don't, got transitions of up to 12 K."}, "notes": ["The mesh of phonons stands for a supercell 17 Å wide. The electrons' smearing of 0.4 eV, with which the phonons were calculated, can hide a weak charge-density wave. For the sums over the Fermi surface, the phonons and their coupling were interpolated onto a much denser mesh.", "A transition temperature of zero means that none was found down to 0.1 K."], "values": {"electron_phonon_coupling_lambda": 0.24, "lambda_by_the_element_that_moves": {"Y": 0.06, "Ag": 0.1, "Ge": 0.07}, "three_lowest_branches_share_of_lambda_percent": 25, "most_strongly_coupled_share_of_the_zone_that_gives_half_of_lambda_percent": 31, "superconducting_temperature_K": 0.0, "superconducting_temperature_at_other_mu_star_K": {"0.10": 0, "0.16": 0}, "superconducting_temperature_anisotropic_K": 0.0, "sommerfeld_coefficient_with_phonon_enhancement_mJ_per_K2_per_mol_of_formula_units": 6.5, "states_of_both_spins_at_fermi_level_per_eV_per_atom": 0.2, "plasma_energy_eV": 3.0, "root_mean_square_fermi_speed_1e6_m_per_s": 0.58, "coupling_weighted_logarithmic_mean_phonon_energy_meV": 11, "coupling_weighted_root_mean_square_phonon_energy_meV": 14, "lambda_times_mean_square_phonon_energy_meV2": 50, "phonon_energy_below_which_half_of_lambda_lies_meV": 13, "highest_phonon_energy_meV": 28}, "structure": {"cell": {"a": 4.318, "b": 7.103, "c": 14.427}, "sites": [["Y", "2a", 0, 0, 0], ["Y", "4j", 0.5, 0, 0.3735], ["Ag", "8l", 0, 0.3031, 0.3304], ["Ge", "4h", 0, 0.1827, 0.5], ["Ge", "4i", 0, 0, 0.2167]], "relaxed_in": "r²SCAN", "starting_structure": "a calculated one from the Materials Cloud three-dimensional crystals database, as copied in the data set Massive Atomic Diversity"}, "ground_state": {"method": "r²SCAN", "program": "dft", "energy_above_hull_meV_per_atom": 14, "magnetic_order": "none"}, "notes_on_the_results": {"notes": ["With an eighth of the points on the mesh for the Fermi surface, λ comes out 1% lower. The full mesh's density of states is within 3% of the converged one. There were 3 runs, in which the phonons' mesh, the k-points and the Fermi surface's mesh stood for supercells of the following widths. At 13, 39 and 104 Å, the softest phonons depended much on their interpolation, and λ was 0.25. At 14, 29 and 115 Å, some phonons came out imaginary between the calculated wavevectors, and λ was 0.23. The run at 17, 33 and 100 Å gave this result. Since another run had very soft or imaginary phonons, the crystal may be nearly unstable, and the result is rougher than usual. At q = (0, 0.5, 0.5) and q = (0.5, 0, 0.5) in the reciprocal axes of the cell that is given, where a distortion would double the primitive cell, the phonons are merely interpolated, so an instability there could be missed."]}, "run_times": {"this_property": ["r²SCAN single point, 2 runs (11 atoms): 7 s (48 k-points) and 19 s (432 k-points) on 4 vCPUs (AMD EPYC).", "r²SCAN relaxation (11 atoms, 200 k-points, 3 steps): 9 s on 16 vCPUs (AMD EPYC).", "r²SCAN DFPT electron–phonon coupling with its ground state, Boltzmann resistivity and Eliashberg equations, 3 runs (11 atoms): from 37 min (243 k-points, 9-point q-mesh, 4,608-point fine k- and q-mesh) to 56 min (128 k-points, 16-point q-mesh, 3,456-point fine k- and q-mesh) on 60 vCPUs (Intel Xeon), summing to 2.2 h.", "Together these used 133 vCPU-hours."]}}